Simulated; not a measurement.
{"formula": "BaGa2Si2O8", "space_group": "C2/c", "property": "electronic permittivity and Born charges", "method": {"name": "HSE06 perturbation theory, with the ions held, on the structure from r²SCAN", "program": "dft", "known_error": "In our tests of HSE06 on 19 crystals without moments, the electronic permittivity was typically 2% from the measured one, and at worst 35% too low."}, "notes": ["The indices and the reflectance, at normal incidence, hold well below the gap and above the vibrations, and the polarisability is by Clausius and Mossotti's relation. A single permittivity is a mean over directions, and the single index and the reflectance follow from the mean electronic permittivity. The principal indices are listed lowest first, and the birefringence is their spread.", "Tensors have x along a and y in the plane of a and b, and a Born tensor is that of the atom at its site's listed position, with a row for each direction of the field. An element's sites are numbered in the structure's order.", "The structure's stability wasn't tested in HSE06.", "The remaining notes are on the crystal's structure and ground state.", "A real form can lie above another if it is made at high pressure or temperature. DFT can also misrank two forms, as r²SCAN puts rutile above anatase, and hcp Co above bcc.", "The gap in r²SCAN is typically 20 to 30% too narrow, by our tests."], "values": {"electronic_permittivity": 2.62, "refractive_index": 1.62, "principal_refractive_indices": [1.61, 1.618, 1.626], "birefringence": 0.016, "reflectance_below_the_gap": 0.056, "electronic_polarisability_Å3_per_formula_unit": 16.1, "electronic_permittivity_tensor": [[2.61, 0, -0.03], [0, 2.62, 0], [-0.03, 0, 2.62]], "born_charges_e": [{"site": "Ba", "mean": 2.68, "tensor": [[2.6, 0.01, -0.15], [-0.06, 2.64, 0.05], [-0.16, 0.05, 2.79]]}, {"site": "Ga1", "mean": 2.79, "tensor": [[2.77, 0.01, 0], [-0.01, 2.89, 0.08], [-0.01, 0.07, 2.72]]}, {"site": "Ga2", "mean": 2.78, "tensor": [[2.84, -0.14, 0.02], [-0.12, 2.72, 0.08], [-0.01, 0.22, 2.79]]}, {"site": "Si1", "mean": 3.14, "tensor": [[3.15, 0.01, -0.07], [-0.05, 3.13, -0.16], [0.02, 0.02, 3.15]]}, {"site": "Si2", "mean": 3.1, "tensor": [[3.15, 0.28, -0.06], [0.12, 3.06, 0], [-0.03, -0.35, 3.09]]}, {"site": "O1", "mean": -1.79, "tensor": [[-2.59, -0.2, 0.08], [-0.25, -1.41, 0.23], [0.05, 0.22, -1.37]]}, {"site": "O2", "mean": -1.79, "tensor": [[-2.51, 0.23, 0.21], [0.26, -1.48, -0.25], [0.09, -0.21, -1.38]]}, {"site": "O3", "mean": -1.91, "tensor": [[-1.46, 0.08, 0.34], [0.12, -2.61, -0.04], [0.33, -0.06, -1.65]]}, {"site": "O4", "mean": -1.76, "tensor": [[-1.38, -0.27, 0.35], [-0.3, -2.3, 0.44], [0.33, 0.33, -1.59]]}, {"site": "O5", "mean": -1.71, "tensor": [[-1.35, 0.29, 0.25], [0.27, -2.41, -0.21], [0.26, -0.31, -1.37]]}, {"site": "O6", "mean": -1.81, "tensor": [[-1.43, 0.14, -0.23], [0.14, -1.32, -0.32], [-0.25, -0.35, -2.67]]}, {"site": "O7", "mean": -1.82, "tensor": [[-1.41, -0.24, -0.16], [-0.21, -1.39, 0.36], [-0.09, 0.41, -2.67]]}, {"site": "O8", "mean": -1.9, "tensor": [[-2.36, -0.11, -0.57], [-0.04, -1.52, -0.06], [-0.52, -0.07, -1.83]]}]}, "structure": {"cell": {"a": 13.497, "b": 13.243, "c": 8.75, "beta": 100.86}, "sites": [["Ba", "8f", 0.1861, 0.2499, 0.2157], ["Ga", "8f", 0.0762, 0.1239, 0.534], ["Ga", "8f", 0.1301, 0.434, 0.886], ["Si", "8f", 0.0766, 0.3621, 0.5204], ["Si", "8f", 0.1444, 0.0706, 0.9046], ["O", "8f", 0.0447, 0.3676, 0.9917], ["O", "8f", 0.0604, 0.1172, 0.9967], ["O", "8f", 0.1072, 0.2496, 0.4689], ["O", "8f", 0.1159, 0.4308, 0.3894], ["O", "8f", 0.1353, 0.051, 0.3984], ["O", "8f", 0.1376, 0.3838, 0.6951], ["O", "8f", 0.1425, 0.1187, 0.7341], ["O", "8f", 0.2499, 0.1159, 0.0043]], "relaxed_in": "r²SCAN", "starting_structure": "a measured one from the Crystallography Open Database"}, "ground_state": {"method": "r²SCAN", "program": "dft", "energy_above_hull_meV_per_atom": 10, "magnetic_order": "none"}, "notes_on_the_results": {"notes": ["The remaining notes are on the crystal's structure and ground state.", "The crystal lies 10 meV per atom above another structure of this formula, one built by analogy with a form of BaAl₂Si₂O₈, in space group P2_1/c."]}, "run_times": {"this_property": ["HSE06 single point (52 atoms, 4 k-points): 16 s on 16 vCPUs (AMD EPYC).", "HSE06 DFPT permittivity and Born charges with their ground state (52 atoms, 4 k-points, further k-points of its own for the field's response): 2.2 min on 32 vCPUs (Intel Xeon).", "Together these used 74 vCPU-minutes."]}}